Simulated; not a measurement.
{"formula": "SrCu(HF2)F4", "space_group": "P-1", "property": "Bader charges", "method": {"name": "r²SCAN, with Bader's analysis of the density", "program": "our DFT code", "known_error": "In our tests on over 100 crystals, our DFT code's and VASP's mean charges of an element differed by 0.01 e in the median, and by about 0.3 e at most, in perchlorates, where our DFT code's match a calculation with all the electrons."}, "notes": ["Sites are numbered by element in the order of the structure's list, and are given only where an element's atoms differ by 0.05 e or more.", "A Bader charge is not an oxidation state: in a salt it's usually smaller, and in an alloy it also counts how the atoms share the space.", "Our own script averages the atoms' charges, and gives any maximum of the density on a bond between two like atoms of a non-metal or metalloid to those atoms.", "The remaining notes are on the crystal's structure and ground state.", "In our tests on oxides and fluorides of Cu or Ag that is beyond divalent, the gap in r²SCAN was typically 45 to 65% narrower than HSE06's, which may itself be too wide."], "structure": {"cell": {"a": 4.344, "b": 4.887, "c": 5.69, "alpha": 96.74, "beta": 112.47, "gamma": 89.71}, "sites": [["Sr", "1a", 0, 0, 0], ["Cu", "1g", 0, 0.5, 0.5], ["H", "1e", 0.5, 0.5, 0], ["F", "2i", 0.1184, 0.6111, 0.2634], ["F", "2i", 0.1951, 0.1914, 0.4686], ["F", "2i", 0.4595, 0.7137, 0.9321]], "relaxed_in": "r²SCAN", "starting_structure": "a calculated one from the Alexandria database"}, "values": {"mean_charges_e": {"Sr": 1.77, "Cu": 1.59, "H": 0.74, "F": -0.68}, "charges_of_unlike_sites_e": {"F1": -0.63, "F2": -0.61, "F3": -0.8}, "mean_basin_volumes_Å3": {"Sr": 16.7, "Cu": 8.9, "H": 0.8, "F": 14.1}}, "ground_state": {"method": "r²SCAN", "program": "our DFT code", "energy_above_hull_meV_per_atom": 39, "magnetic_order": "none"}, "run_times": {"this_property": ["Our DFT code, r²SCAN single point with Bader charges (9 atoms, 336 k-points): 7 s on 16 vCPUs (Intel Xeon)."]}}